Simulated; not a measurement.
{"formula": "Cu2Ga2Se3S", "space_group": "C2", "property": "point defect", "of": {"defect": "Pm on Cu's site"}, "method": {"name": "HSE06 supercell at one k-point, with the atoms held where r²SCAN left them after a search in PBEsol, and corrected for its size, with the 4f electrons of Pm held in the core, as many as Pm³⁺ has", "program": "VASP 6.6.1, with our DFT code for the band gap and the permittivities, and pydefect 0.10.1 for the correction", "known_error": "This sort of defect wasn't checked systematically, but donors' levels deeper than 0.1 eV were 0.3 eV from measured ones on average, and anion vacancies' 0.5 eV; any level at which the 4f shell of Pm gains or loses an electron is missing, and so is any charge that needs one."}, "notes": ["Charges from +2 to 0 were calculated, in a supercell of 48 atoms whose images lie 10.3 Å apart. There, at one mean-value k-point, away from Γ, VASP relaxed nine defect structures with PBEsol, and then, with r²SCAN, the best at each charge that the defect held. A relaxation stops, often at its first step in the second functional, once it is predicted to gain under 4 meV more in the first or 8 meV in the second, and that gain is counted. One that runs out of steps may have up to 50 meV left. The size correction (after Kumagai and Oba) uses a static permittivity of 11.0 to 11.8 by axis.", "Only the nearest neighbours are listed, so longer bonds may be left out.", "The remaining notes are on the crystal's structure and ground state.", "r²SCAN puts Cu's and Ag's filled d levels too high, so such a compound's gap is typically 0.6 to 1.1 eV too narrow, and can close."], "caution": "Some of these results are doubtful; see the notes after them.", "values": {"host_band_gap_eV": 1.54, "stable_charges": [2, 0], "further_charges_may_be_stable": true, "transition_levels": [{"charges": "+2/0", "above_valence_band_eV": 1.27, "below_conduction_band_eV": 0.26}]}, "structure": {"cell": {"a": 12.236, "b": 5.542, "c": 5.526, "beta": 116.53}, "sites": [["Cu", "4c", 0.1177, 0, 0.8518], ["Ga", "4c", 0.1232, 0.4804, 0.3787], ["Se", "2a", 0, 0.7396, 0], ["Se", "4c", 0.2502, 0.735, 0.7568], ["S", "2b", 0, 0.2409, 0.5]], "relaxed_in": "r²SCAN", "starting_structure": "a calculated one from the Open Quantum Materials Database"}, "ground_state": {"method": "r²SCAN", "program": "our DFT code", "energy_above_hull_meV_per_atom": 4, "magnetic_order": "none"}, "notes_on_the_results": {"notes": ["VASP then ran HSE06 on three of the defect's structures and on the perfect cell, with the atoms held. Those are the states that were stable in r²SCAN or might become so, and the hybrid hasn't tested any other charge. The valence-band top is the perfect cell's highest level, moved by r²SCAN's step from its k-point to the true top, and the gap of 1.5 eV is HSE06's by our DFT code.", "As the Fermi level rises through the gap, the defect's charge goes from +2 to 0. (+2/0) lies 1.27 eV above the valence-band top and 0.26 eV below the conduction-band bottom. It takes more than one electron at once (negative U), and there the charge +1 lies 0.12 eV higher. No negative state was found to be stable in the gap.", "Counting from the valence-band top, the study from r²SCAN's energies, in the same gap, has (+2/0) at 1.27 eV.", "At a charge of +2, it has 1 S at 2.63 Å and 3 Se at 2.73 to 2.77 Å, where Cu had 1 S at 2.27 Å and 3 Se at 2.42 Å. At a charge of 0, it has 1 S at 2.69 Å, 3 Se at 2.75 to 3.01 Å and 1 Ga at 2.89 Å, where Cu had 1 S at 2.27 Å and 3 Se at 2.42 Å, and lies 0.6 Å off the site.", "The 4f electrons of Pm are held in the core, so any band edge, level or trapping that they would bring is left out. No run was made at a negative charge, since the search stops where PBEsol shows no level of the defect's own for more electrons, so such a state isn't ruled out."]}, "run_times": {"this_property": ["Our DFT code, r²SCAN single point (8 atoms, 60 k-points): 14 s on 4 vCPUs (AMD EPYC).", "Our DFT code, HSE06 single point (8 atoms, 5×5×5 k-mesh): 1.7 min on 16 vCPUs (AMD EPYC).", "Our DFT code, r²SCAN single point with band energies (8 atoms, 135 k-points, bands at 4 k-points): 16 s on 4 vCPUs (AMD EPYC).", "Our DFT code, r²SCAN DFPT Γ-point phonons, permittivity and Born charges with their ground state (8 atoms, 245 k-points, further k-points of its own for the field's response): 2.4 min on 16 vCPUs (AMD EPYC).", "pydefect, finite-size charge corrections, 12 runs: 1 to 5 s each on 4 vCPUs (AMD EPYC), summing to 31 s.", "Its runs, timed or not, include those on the perfect crystal, and the semilocal search for the defect's structures."]}}